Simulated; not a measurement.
{"subject": "Segregation of Ti in place of W to the coincidence interface of tetragonal WSi2(110) with Si-terminated 3C-SiC(111)", "series": ["Guests in place of W at the coincidence interface of tetragonal WSi2(110) with Si-terminated 3C-SiC(111), in which the guest changes", "Ti in place of W at the interfaces of WSi2 (C11b), in which the other material or the faces that meet changes"], "method": "Plane-wave PAW r²SCAN, at a cutoff of 390 eV, with no spin–orbit coupling, zero-point energy or entropy. The periodic cell has 144 sites and one guest for every 0.71 nm² of the interface, 9.0 Å from its images. Its size is fixed, and its second interface, whose atoms are held, is 13.6 Å away across the WSi2. The learned potential PET-MAD proposed forms at the interface from 39 starts. r²SCAN relaxed 6 of those forms, mostly the likeliest to be lowest. The perfect crystal, in a cell of 81 sites, was searched likewise. Throughout, the perfect crystal included, the guest replaces one W atom. It may prefer another sort of site, which isn't compared here. A guest beside a vacancy wasn't tried, and a large one may lie lower there. Nor was it tried on the sites of the SiC or inside that, where it may lie lower. Relaxations ran to 0.015 eV/Å, looser than the program's default, on 6 k-points with a Gaussian smearing of 0.25 eV. Each energy is a single point on 35 k-points, at a smearing of 0.15 eV, with a search for lower electronic states, extrapolated to no smearing. In those the program solves a few k-points and interpolates to the rest, which isn't its default, and the search's trials take a coarser mesh. The other cells' meshes are about as dense. The other methods are such single points on r²SCAN's lowest structures, scaled to their own volume of WSi2: PBEsol (390 eV, lengths × 0.9988) and RPBE (390 eV, lengths × 1.011). Neighbours are an element's atoms up to 1.25 times as far as its nearest. A segregation energy is a form's energy less that of the guest's lowest form in the perfect crystal, so a negative one means that the interface binds it. The perfect crystal's lowest form was also relaxed in r²SCAN in a cell of 432 sites. That changes its lowest energy by -0.06 eV in r²SCAN, -0.05 eV in PBEsol and -0.04 eV in RPBE, and the segregation energies count from there. Whether the guest would dissolve or precipitate isn't tested.", "known_errors": "In our tests on 6 cases at interfaces, twice the area moved the lowest segregation energy by 0.04 eV on average (8% of the mean size, and at most 0.11 eV), and the change in the work of separation by 0.07 eV on average (8% of the mean size, and at most 0.18 eV). Harder searches on other potentials found a form over 0.05 eV lower, in the bulk or at the interface, in none of 20 random cases, and on the faces in 4 of 20. None of those tests had a compound wire or SiO2. In MoSi2 and WSi2 a defect's energy can converge slowly with the cell's size. So a weak binding's sign may differ at a lower coverage. ", "lab_check": "Too few measurements could be compared to pass or fail our segregation energies at interfaces. Against the only one, a loosely measured enthalpy at Al's interface with Al₂O₃, r²SCAN bound the guest too weakly, by 57% of the measured size.", "clean_interface": {"method": "r²SCAN", "surface_cells_of_wire_and_partner": [4, 9], "angle_between_their_shortest_lattice_vectors_deg": 0.2, "wire_strain_percent": 0, "partner_principal_strains_percent": [-1.7, -2.5], "wire_thickness_A": 13.6, "partner_thickness_A": 10.5, "wire_atoms_in_a_full_layer": 12, "wire_atoms_added_at_the_interface": 0, "wires_outer_layers": [{"atoms": 12, "spacing_from_the_partners_first_layer_A": 2.44}], "pairs_across_the_interface": {"Si-C": {"shortest_A": 3.12}, "Si-Si": {"shortest_A": 2.34, "within_2.66_A": {"pairs_per_nm2": 2.8, "mean_A": 2.35}}, "W-C": {"shortest_A": 3.35}, "W-Si": {"shortest_A": 2.52, "within_3.28_A": {"pairs_per_nm2": 9.9, "mean_A": 2.79}}}, "work_of_separation_J_m2": 3.45, "work_of_parting_one_layer_within_the_wire_J_m2": 3.96, "found_by": "learned potentials' searches over translations and the number of the wire's formula units, with the lowest forms relaxed in r²SCAN. The orientation and termination were chosen, and the interface was kept sharp."}, "in_the_perfect_crystal": [{"form": "in place of W", "r²SCAN": {"site_without_the_guest": {"neighbours": "10 Si at a mean 2.61 Å and 4 W at a mean 3.21 Å", "Voronoi_volume_A3": 13.4}, "guest_to_neighbours_A": {"Si": [2.58, 2.58, 2.6, 2.6, 2.6, 2.6, 2.6, 2.6, 2.6, 2.6], "W": [3.23, 3.23, 3.23, 3.23]}, "guest_Voronoi_volume_A3": 13.2, "largest_move_of_the_host_A": 0.03, "guest_Bader_charge_e": 1.18, "guest_Hirshfeld_moment_muB": 0.0}, "PBEsol": {"guest_Hirshfeld_moment_muB": 0.0}, "RPBE": {"guest_Hirshfeld_moment_muB": 0.0}}], "at_the_interface": [{"form": "in place of W, 1.2 Å from the plane (the roomiest site)", "such_places_per_nm2": 2.82, "r²SCAN": {"site_without_the_guest": {"neighbours": "10 Si at a mean 2.65 Å, 2 W at a mean 3.21 Å and 3 C at a mean 3.72 Å", "Voronoi_volume_A3": 14.1}, "guest_off_that_site_A": 0.41, "guest_to_neighbours_A": {"Si": [2.61, 2.63, 2.65, 2.67, 2.68, 2.72, 2.73, 2.76, 2.77, 2.79, 3.16], "C": [2.76], "W": [3.29, 3.42]}, "guest_Voronoi_volume_A3": 14.7, "largest_move_of_the_host_A": 0.35, "guest_Bader_charge_e": 1.25, "guest_Hirshfeld_moment_muB": 0.0, "segregation_energy_eV": -0.38}, "PBEsol": {"guest_Hirshfeld_moment_muB": 0.0}, "RPBE": {"guest_Hirshfeld_moment_muB": 0.0}}, {"form": "in place of W, 3.5 Å from the plane", "such_places_per_nm2": 1.41, "r²SCAN": {"site_without_the_guest": {"neighbours": "10 Si at a mean 2.62 Å and 4 W at a mean 3.21 Å", "Voronoi_volume_A3": 13.6}, "guest_to_neighbours_A": {"Si": [2.58, 2.6, 2.61, 2.61, 2.62, 2.62, 2.67, 2.67, 2.68, 2.73], "W": [3.13, 3.13, 3.26, 3.26]}, "guest_Voronoi_volume_A3": 13.7, "largest_move_of_the_host_A": 0.12, "guest_Bader_charge_e": 1.28, "guest_Hirshfeld_moment_muB": 0.0, "segregation_energy_eV": -0.08}}, {"form": "in place of W, 3.5 Å from the plane", "such_places_per_nm2": 1.41, "r²SCAN": {"site_without_the_guest": {"neighbours": "10 Si at a mean 2.63 Å and 4 W at a mean 3.21 Å", "Voronoi_volume_A3": 13.6}, "guest_to_neighbours_A": {"Si": [2.57, 2.59, 2.61, 2.61, 2.62, 2.63, 2.63, 2.64, 2.69, 2.8], "W": [3.15, 3.15, 3.24, 3.24]}, "guest_Voronoi_volume_A3": 13.7, "largest_move_of_the_host_A": 0.07, "guest_Bader_charge_e": 1.28, "guest_Hirshfeld_moment_muB": 0.0, "segregation_energy_eV": -0.02}}, {"form": "in place of W, 1.3 Å from the plane", "such_places_per_nm2": 1.41, "r²SCAN": {"site_without_the_guest": {"neighbours": "10 Si at a mean 2.65 Å, 2 W at a mean 3.21 Å and 3 C at a mean 3.72 Å", "Voronoi_volume_A3": 14.0}, "guest_to_neighbours_A": {"Si": [2.59, 2.63, 2.65, 2.65, 2.66, 2.67, 2.67, 2.72, 2.78, 2.78], "C": [2.89], "W": [3.32, 3.32]}, "guest_Voronoi_volume_A3": 14.5, "largest_move_of_the_host_A": 0.23, "guest_Bader_charge_e": 1.24, "guest_Hirshfeld_moment_muB": 0.39, "segregation_energy_eV": 0.03}}, {"form": "in place of W, 3.5 Å from the plane", "such_places_per_nm2": 2.82, "r²SCAN": {"site_without_the_guest": {"neighbours": "10 Si at a mean 2.61 Å and 4 W at a mean 3.17 Å", "Voronoi_volume_A3": 13.3}, "guest_to_neighbours_A": {"Si": [2.6, 2.6, 2.6, 2.6, 2.63, 2.63, 2.63, 2.64, 2.64, 2.65], "W": [3.06, 3.16, 3.17, 3.21]}, "guest_Voronoi_volume_A3": 13.4, "largest_move_of_the_host_A": 0.04, "guest_Bader_charge_e": 1.28, "guest_Hirshfeld_moment_muB": 0.0, "segregation_energy_eV": 0.13}}, {"form": "in place of W, 1.4 Å from the plane (the tightest site)", "such_places_per_nm2": 1.41, "r²SCAN": {"site_without_the_guest": {"neighbours": "9 Si at a mean 2.57 Å and 2 W at a mean 3.11 Å", "Voronoi_volume_A3": 13.3}, "guest_to_neighbours_A": {"Si": [2.53, 2.54, 2.55, 2.59, 2.59, 2.6, 2.64, 2.65, 2.65], "W": [3.15, 3.15]}, "guest_Voronoi_volume_A3": 13.9, "largest_move_of_the_host_A": 0.08, "guest_Bader_charge_e": 1.2, "guest_Hirshfeld_moment_muB": 0.0, "segregation_energy_eV": 1.23}}], "lowest_form": {"segregation_energy_eV": {"r²SCAN": -0.38, "PBEsol": -0.27, "RPBE": -0.22}, "agreement": "The methods agree on the sign. In r²SCAN, PBEsol and RPBE the interface binds the guest. They span 0.16 eV, or 42% of the largest."}, "cohesion": {"method": "The cell is parted between its two materials by 13 Å of vacuum, with a dipole correction, and relaxed. The change in the work of separation is the guest's energy on the faces less that in its lowest form at the interface (Rice and Wang's measure), so a positive one strengthens it and a negative one embrittles it. This is ideal brittle parting, with no plasticity, and it matters only as far as the guest gathers there. r²SCAN relaxed 3 of the potential's forms on the faces. The two materials stay joined at the cell's second interface.", "lab_check": "This sort missed its lab check, of the sign of a guest's effect on adhesion. With the guest in the lowest form that counted on either face, r²SCAN (in some cases r²SCAN+rVV10) had the right sign in 12 of 13 cases where it lowers a measured adhesion, and in 6 of 11 where it raises one (3 of 11 before we found values on oxides' faces unsound, and stopped counting them). With the guest kept on the wire's face those were 9 of 13 and 9 of 11. Most of the measurements are loose, and a bare face can be far more reactive than a real one.", "doubts": ["Some of these results are doubtful; see the notes after them."], "with_the_guest_on_the_face_of_the_wire": {"form": "in place of W, in the outermost plane of the face of WSi2", "r²SCAN": {"site_without_the_guest": {"neighbours": "8 Si at a mean 2.59 Å and 2 W at a mean 3.15 Å"}, "guest_to_neighbours_A": {"Si": [2.65, 2.65, 2.67, 2.67, 2.67, 2.67, 2.67, 2.67], "W": [3.29, 3.29]}, "largest_move_of_the_host_A": 0.1, "guest_Bader_charge_e": 1.24, "guest_Hirshfeld_moment_muB": 0.0, "change_in_work_function_eV": -0.2, "segregation_energy_eV": -0.64}, "PBEsol": {"guest_Hirshfeld_moment_muB": 0.0}, "RPBE": {"guest_Hirshfeld_moment_muB": 0.0}, "change_in_work_of_separation_eV_per_guest": {"r²SCAN": -0.26, "PBEsol": -0.24, "RPBE": -0.29}, "at_this_coverage": {"r²SCAN": {"J_m2": -0.06, "percent_of_the_clean_work": -1.7}}, "agreement": "The methods agree on the sign. In r²SCAN, PBEsol and RPBE it lowers the work of separation of the interface. They span 0.05 eV, or 17% of the largest."}, "with_the_guest_on_the_face_of_the_other_material": {"form": "1.8 Å beyond the outermost plane of the face of SiC, with one W site left empty on the other face", "r²SCAN": {"site_without_the_guest": {"neighbours": "8 Si at a mean 2.59 Å and 2 W at a mean 3.15 Å"}, "guest_to_neighbours_A": {"C": [2.45], "Si": [2.46, 2.48, 2.5]}, "largest_move_of_the_host_A": 0.23, "guest_Bader_charge_e": 0.99, "guest_Hirshfeld_moment_muB": 0.88, "change_in_work_function_eV": -1.51, "segregation_energy_eV": 1.1}, "PBEsol": {"guest_Hirshfeld_moment_muB": 0.49}, "RPBE": {"guest_Hirshfeld_moment_muB": 0.66}, "change_in_work_of_separation_eV_per_guest": {"r²SCAN": 1.48, "PBEsol": 1.5, "RPBE": 1.22}, "at_this_coverage": {"r²SCAN": {"J_m2": 0.33, "percent_of_the_clean_work": 9.7}}, "agreement": "The methods agree on the sign. In r²SCAN, PBEsol and RPBE it raises the work of this parting, which isn't the easiest. They span 0.28 eV, or 19% of the largest."}, "notes_on_the_results": {"doubts": ["In r²SCAN, PBEsol and RPBE, on the faces, the cell without the guest is magnetic, and the guest can change its moments."]}}, "structure": {"about": "The lowest form at the interface, relaxed in r²SCAN, in Å, from the guest outwards. The interface is normal to z.", "cell": [[9.029, 0.0, 0.0], [4.459, 7.851, 0.0], [-0.456, -0.265, 24.148]], "atoms": "Ti 0.00 0.00 0.00; Si 2.27 -1.26 -0.25; Si 2.24 1.37 -0.16; Si 0.01 -2.64 -0.16; Si -2.35 -1.24 -0.28; Si 1.49 0.43 2.18; Si -2.34 1.39 -0.14; Si 1.07 0.76 -2.40; Si -1.14 -0.52 -2.45; C -0.06 -0.44 2.72; Si -1.61 0.47 2.21; Si -0.05 2.79 -0.10; Si -0.02 -2.23 2.24; W 1.08 -1.85 -2.50; W -1.16 2.07 -2.46; Si -0.08 2.94 2.25; C 1.45 2.14 2.89; C -1.59 2.15 2.93; C 2.96 -0.54 2.77; C -3.06 -0.52 2.78; Si -1.15 -3.15 -2.49; Si 3.32 -0.53 -2.56; Si 2.91 -2.33 2.14; Si -3.42 0.78 -2.54; Si 1.08 3.38 -2.47; Si -3.02 -2.29 2.14; W 2.24 -3.84 -0.29; W -2.26 -3.84 -0.32; C -1.52 -3.09 2.87; W 4.47 0.11 -0.45; C 1.44 -3.09 2.93; W -3.41 -1.84 -2.57; W 3.32 2.08 -2.57; Si 2.90 3.04 2.12; Si -0.06 -0.49 4.72; W -0.05 0.16 -4.78; Si 4.45 0.35 2.05; Si -4.53 -2.49 -0.31; Si 4.45 2.68 -0.33; Si -0.03 -2.45 -4.79; Si 1.44 2.10 4.74; Si 2.20 -1.15 -4.80; Si -2.29 -1.15 -4.78; Si -1.59 2.11 4.77; Si 2.19 1.47 -4.78; Si -0.07 2.77 -4.76; Si -2.30 1.47 -4.78; C -0.07 1.23 5.39; Si 2.95 -0.53 4.67; Si -3.06 -0.52 4.69; C 4.45 2.13 2.72; C 1.45 -1.38 5.35; C -1.55 -1.38 5.35; Si -1.53 -3.13 4.75; Si 1.46 -3.13 4.78; C -4.56 -3.13 2.79; C 2.95 1.21 5.32; C -3.09 1.22 5.37; W 2.23 -3.77 -4.78; W -2.28 -3.76 -4.80; W 4.47 0.15 -4.81; C 1.41 3.84 5.36; Si 4.45 2.10 4.66; C -1.59 3.84 5.40; Si -5.66 -3.15 -2.51; Si 5.58 3.39 -2.50; Si -4.54 -2.46 -4.80; Si 6.00 3.07 2.15; Si 4.43 2.77 -4.79; C -4.57 -1.40 5.33; Si -1.17 -0.45 -7.07; Si 1.06 0.85 -7.07; Si -4.56 -3.14 4.71; W 1.08 -1.77 -7.06; Si -0.09 1.20 7.29; W -1.20 2.16 -7.03; Si 1.45 -1.41 7.24; Si -1.55 -1.42 7.25; Si -1.17 -3.07 -7.06; Si 3.34 -0.45 -7.08; Si 2.94 1.18 7.22; Si -3.46 0.84 -7.08; C 4.42 3.82 5.38; Si 1.06 3.48 -7.07; Si -3.09 1.19 7.28; C 1.43 0.32 7.88; W -3.43 -1.76 -7.06; W 3.31 2.16 -7.05; C -1.58 0.30 7.95; C -0.04 -2.29 7.88; Si 1.40 3.81 7.24; Si -1.60 3.80 7.29; C -0.08 2.93 7.95; Si -4.57 -1.43 7.22; C 2.96 -2.31 7.88; C -3.07 -2.30 7.84; C 2.91 2.92 7.84; C 4.44 0.31 7.88; W -0.07 0.24 -9.30; Si 4.42 3.80 7.26; Si -5.68 -3.08 -7.07; Si 5.57 3.47 -7.07; Si -2.32 -1.10 -9.36; Si -2.33 1.54 -9.30; Si -0.03 -2.37 -9.41; Si 2.19 -1.08 -9.41; Si -0.08 2.86 -9.30; Si 2.20 1.54 -9.38; Si 1.44 0.29 9.76; Si -1.59 0.28 9.89; Si -0.03 -2.32 9.77; W 2.22 -3.69 -9.30; W -2.29 -3.69 -9.29; Si -0.09 2.90 9.88; W 4.45 0.24 -9.32; C 5.91 2.93 7.95; Si -3.07 -2.34 9.71; Si 2.97 -2.34 9.76; C -0.03 -0.60 10.51; Si 2.91 2.89 9.71; Si -4.56 -2.36 -9.38; Si 4.43 0.27 9.76; Si 4.41 2.86 -9.36; C 2.92 -0.60 10.32; C 1.47 2.02 10.46; C -1.60 2.02 10.47; C -1.55 -3.21 10.26; C -3.13 -0.65 10.45; C 1.47 -3.17 10.51; C 4.35 2.00 10.45; Si -1.22 -0.38 -11.57; W -1.20 2.25 -11.45; Si 1.02 0.94 -11.67; W 1.08 -1.68 -11.59; C -4.54 -3.17 10.46; Si 5.92 2.88 9.89; Si -3.45 0.94 -11.56; Si 1.06 3.57 -11.52; W -3.43 -1.70 -11.63; W 3.29 2.26 -11.63; Si 3.34 -0.36 -11.94; Si -1.15 -2.98 -12.02; Si 5.53 3.53 -11.57; Si -5.71 -3.03 -11.67"}, "run_times": ["relaxations with the learned potential PET-MAD, which propose the guest's sites, 3 runs (81 to 144 atoms): 69 to 172 s each on 16 vCPUs (AMD EPYC, Intel Xeon).", "r²SCAN relaxation, 16 runs (81 to 144 atoms): 35 to 1,372 s each on 8 vCPUs (AMD EPYC, AMD EPYC 9755, Intel Xeon, Intel Xeon 6975P-C).", "r²SCAN single point, with a search for lower electronic states, in the DFT code, 4 runs (81 atoms): 203 to 243 s each on 8 vCPUs (AMD EPYC).", "PBEsol stresses of the perfect crystal, for its lattice, in the DFT code (3 atoms): 22 s on 16 vCPUs (AMD EPYC).", "PBEsol single point, with a search for lower electronic states, in the DFT code, 4 runs (81 atoms): 87 to 234 s each on 8 vCPUs (AMD EPYC, Intel Xeon).", "RPBE stresses of the perfect crystal, for its lattice, in the DFT code (3 atoms): 25 s on 16 vCPUs (AMD EPYC).", "RPBE single point, with a search for lower electronic states, in the DFT code, 4 runs (81 atoms): 115 to 253 s each on 8 vCPUs (AMD EPYC, Intel Xeon).", "r²SCAN single point, with a search for lower electronic states, in the DFT code, 7 runs (144 atoms): 260 to 1,021 s each on 16 vCPUs (AMD EPYC, Intel Xeon).", "PBEsol single point, with a search for lower electronic states, in the DFT code (144 atoms): 188 s on 16 vCPUs (Intel Xeon).", "PBEsol single point, with a search for lower electronic states, in the DFT code, 2 runs (144 atoms): 21 to 45 s each on one H200.", "RPBE single point, with a search for lower electronic states, in the DFT code (144 atoms): 227 s on 16 vCPUs (AMD EPYC 9755).", "RPBE single point, with a search for lower electronic states, in the DFT code, 2 runs (144 atoms): 16 to 47 s each on one H200.", "r²SCAN single point, with a search for lower electronic states, in the DFT code (144 atoms): 60 s on one H200.", "r²SCAN single point, with a search for lower electronic states, in the DFT code, 4 runs (144 to 432 atoms): 55 to 112 s each on one H100.", "PBEsol single point, with a search for lower electronic states, in the DFT code, 4 runs (144 to 432 atoms): 28 to 48 s each on one H100.", "RPBE single point, with a search for lower electronic states, in the DFT code, 4 runs (144 to 432 atoms): 31 to 51 s each on one H100.", "r²SCAN relaxation (432 atoms): 17 s on one H100."]}